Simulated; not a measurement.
{"formula": "YPd8Ga4", "space_group": "I4/mmm", "property": "Bader charges", "method": {"name": "r²SCAN, with Bader's analysis of the density", "program": "our DFT code", "known_error": "In our tests on over 100 crystals, our DFT code's and VASP's mean charges of an element differed by 0.01 e in the median, and by about 0.3 e at most, in perchlorates, where our DFT code's match a calculation with all the electrons."}, "notes": ["Sites are numbered by element in the order of the structure's list, and are given only where an element's atoms differ by 0.05 e or more.", "A Bader charge is not an oxidation state: in a salt it's usually smaller, and in an alloy it also counts how the atoms share the space.", "Our own script averages the atoms' charges, and gives any maximum of the density on a bond between two like atoms of a non-metal or metalloid to those atoms.", "Electrons between the atoms, as in an electride, count as an atom's unless the density has a maximum there."], "structure": {"cell": {"a": 8.777, "c": 5.314}, "sites": [["Y", "2a", 0, 0, 0], ["Pd", "8i", 0.3367, 0, 0], ["Pd", "8j", 0.2777, 0.5, 0], ["Ga", "8f", 0.25, 0.25, 0.25]], "relaxed_in": "r²SCAN", "starting_structure": "a calculated one from the Alexandria database"}, "values": {"mean_charges_e": {"Y": 1.86, "Pd": -0.47, "Ga": 0.48}, "charges_of_unlike_sites_e": {"Pd1": -0.43, "Pd2": -0.51}, "mean_basin_volumes_Å3": {"Y": 14.7, "Pd": 17.7, "Ga": 12.2}}, "ground_state": {"method": "r²SCAN", "program": "our DFT code", "energy_above_hull_meV_per_atom": 58, "magnetic_order": "none"}, "run_times": {"this_property": ["Our DFT code, r²SCAN single point with Bader charges (13 atoms, 500 k-points): 56 s on 4 vCPUs (Intel Xeon)."]}}